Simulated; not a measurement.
{"formula": "La3IrGa3Ge2", "space_group": "P-62m", "property": "electric field gradients and quadrupole couplings", "method": {"name": "r²SCAN", "program": "dft", "known_error": "These runs use's own PAW data, which differ from the ground state's."}, "notes": ["The gradients are for atoms at rest. Vzz is the tensor's principal value of largest size. A coupling is the size of eQVzz/h, for the isotope's tabulated quadrupole moment Q (Stone, IAEA, INDC(NDS)-0833, 2021).", "Spin–orbit coupling is left out, which can move the gradients at and beside Ir. In our tests it moved some heavy elements' by next to nothing, and Bi's in Bi₂Se₃ by over half."], "caution": "Some of these results are doubtful; see the notes after them.", "values": {"sites": {"La": {"Vzz_1e21_V_per_m2": -4.59, "asymmetry": 0.41, "isotope": "139La", "quadrupole_coupling_size_MHz": 22.8, "highest_NQR_line_MHz": 4.81}, "Ir": {"Vzz_1e21_V_per_m2": 2.91, "asymmetry": 0.0, "Vzz_axis": "along c", "isotope": "191Ir", "quadrupole_coupling_size_MHz": 57.4, "highest_NQR_line_MHz": 28.7}, "Ga": {"Vzz_1e21_V_per_m2": -10.1, "asymmetry": 0.19, "isotope": "69Ga", "quadrupole_coupling_size_MHz": 41.6, "highest_NQR_line_MHz": 20.9}, "Ge": {"Vzz_1e21_V_per_m2": -15.4, "asymmetry": 0.0, "isotope": "73Ge", "quadrupole_coupling_size_MHz": 73.2, "highest_NQR_line_MHz": 12.2}}}, "structure": {"cell": {"a": 7.323, "c": 4.351}, "sites": [["La", "3f", 0.4069, 0, 0], ["Ir", "1a", 0, 0, 0], ["Ga", "3g", 0.7812, 0, 0.5], ["Ge", "2d", "1/3", "2/3", 0.5]], "relaxed_in": "r²SCAN", "starting_structure": "a calculated one from the Alexandria database"}, "ground_state": {"method": "r²SCAN", "program": "dft", "energy_above_hull_meV_per_atom": 43, "magnetic_order": "none"}, "notes_on_the_results": {"notes": ["By Löwdin's projections in the DFT code, Ir's d orbitals hold 7.97 electrons, and dxy + dx²−y² − (dxz + dyz)/2 − dz² is +0.20, with z along the axis of Vzz. These counts move charge from anions to cations, so they compare only between sites with like neighbours, and to about 0.03 electron. A positive imbalance makes Vzz more positive, but uneven p orbitals, which aren't counted, often outweigh it.", "The gradient at Ir is less sure than the known error says.", "At La, Ga and Ge, a coarser mesh of k-points may change the gradient by up to a quarter, or by 0.04 × 10²¹ V/m² where it is small."]}, "run_times": {"this_property": ["r²SCAN single point with electric field gradients (9 atoms, 2,299 k-points): 54 s on 4 vCPUs (Intel Xeon).", "r²SCAN single point with electric field gradients on a coarser k-mesh as a check (9 atoms, 1,215 k-points): 46 s on 4 vCPUs (Intel Xeon).", "r²SCAN single point (9 atoms, 588 k-points): 38 s on 4 vCPUs (AMD EPYC).", "Together these used 9.2 vCPU-minutes."]}}